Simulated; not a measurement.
{"formula": "SrSnO3", "space_group": "I4/mcm", "property": "electronic permittivity and Born charges", "method": {"name": "HSE06 perturbation theory, with the ions held, on the structure from r²SCAN", "program": "dft", "known_error": "In our tests of HSE06 on 19 crystals without moments, the electronic permittivity was typically 2% from the measured one, and at worst 35% too low."}, "notes": ["The indices and the reflectance, at normal incidence, hold well below the gap and above the vibrations, and the polarisability is by Clausius and Mossotti's relation. A single permittivity is a mean over directions, and the single index and the reflectance follow from the mean electronic permittivity. The principal indices are listed lowest first, and the birefringence is their spread.", "Tensors have x along a and y in the plane of a and b, and a Born tensor is that of the atom at its site's listed position, with a row for each direction of the field. An element's sites are numbered in the structure's order.", "The values leave out spin–orbit coupling.", "The remaining notes are on the crystal's structure and ground state.", "A real form can lie above another if it is made at high pressure or temperature. DFT can also misrank two forms, as r²SCAN puts rutile above anatase, and hcp Co above bcc.", "The gap in r²SCAN is typically 20 to 30% too narrow, by our tests."], "caution": "Some of these results are doubtful; see the notes after them.", "structure": {"cell": {"a": 5.675, "c": 8.225}, "sites": [["Sr", "4b", 0, 0.5, 0.25], ["Sn", "4c", 0, 0, 0], ["O", "4a", 0, 0, 0.25], ["O", "8h", 0.1978, 0.6978, 0]], "relaxed_in": "r²SCAN", "starting_structure": "a calculated one from the Materials Project"}, "values": {"electronic_permittivity": 3.79, "refractive_index": 1.95, "principal_refractive_indices": [1.941, 1.941, 1.958], "birefringence": 0.017, "reflectance_below_the_gap": 0.103, "electronic_polarisability_Å3_per_formula_unit": 7.62, "electronic_permittivity_tensor": [[3.77, 0, 0], [0, 3.77, 0], [0, 0, 3.83]], "born_charges_e": [{"site": "Sr", "mean": 2.52, "tensor": [[2.44, 0, 0], [0, 2.44, 0], [0, 0, 2.69]]}, {"site": "Sn", "mean": 4.32, "tensor": [[4.29, -0.3, 0], [0.3, 4.29, 0], [0, 0, 4.38]]}, {"site": "O1", "mean": -2.3, "tensor": [[-1.8, 0, 0], [0, -1.8, 0], [0, 0, -3.29]]}, {"site": "O2", "mean": -2.27, "tensor": [[-2.46, 0.65, 0], [0.65, -2.46, 0], [0, 0, -1.89]]}]}, "ground_state": {"method": "r²SCAN", "program": "dft", "energy_above_hull_meV_per_atom": 7, "magnetic_order": "none"}, "notes_on_the_results": {"notes": ["The structure's stability wasn't tested in HSE06. In r²SCAN a vibration at Γ is imaginary, at 73i cm⁻¹.", "The remaining notes are on the crystal's structure and ground state.", "The crystal lies 7 meV per atom above another structure of this formula, a measured one (COD 9014162) in space group Pnma."]}, "run_times": {"this_property": ["HSE06 single point (10 atoms, 3×3×3 k-mesh): 6 s on 16 vCPUs (AMD EPYC).", "HSE06 DFPT permittivity and Born charges with their ground state (10 atoms, 3×3×3 k-mesh, 4×4×4 k-mesh for the field's response in a reduced basis, 3×3×3 k-mesh for the exact exchange in that response): 3.1 min on 16 vCPUs (AMD EPYC).", "Together these used 51 vCPU-minutes."]}}